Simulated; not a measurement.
{"formula": "TaOsSb", "space_group": "F-43m", "property": "Mössbauer parameters", "of": {"nucleus": "189Os"}, "method": {"name": "r²SCAN", "program": "dft", "known_error": "In our tests its isomer shifts missed 5 measured ones by 0.18 mm/s on average, of a range of 5.3."}, "notes": ["The parameters are for atoms at rest. They are calculated with harder PAW data than usual. Velocities are for the γ ray of 36.2 keV.", "The isomer shift is against a source of ¹⁸⁹Ir, from the density at the nucleus by a straight line that is fitted to the measured shifts of 5 sites. So few sites, none of them in an alloy, make the known error itself unsure, and three of them are complex ions, which we calculated in salts of our own choice.", "The values leave out spin–orbit coupling."], "caution": "The crystal's structure or ground state is in some doubt; see the notes after the results.", "structure": {"cell": {"a": 6.193}, "sites": [["Ta", "4a", 0, 0, 0], ["Os", "4c", 0.25, 0.25, 0.25], ["Sb", "4b", 0.5, 0.5, 0.5]], "relaxed_in": "r²SCAN", "starting_structure": "a calculated one from the Alexandria database"}, "values": {"sites": {"Os": {"isomer_shift_mm_per_s": -0.29, "quadrupole_coupling_mm_per_s": 0}}}, "ground_state": {"method": "r²SCAN", "program": "dft", "energy_above_hull_meV_per_atom": 0, "magnetic_order": "none"}, "notes_on_the_results": {"notes": ["By Löwdin's projections, Os's d orbitals hold 7.28 electrons. These counts move charge from anions to cations, so they compare only between sites with like neighbours, and to about 0.03 electron.", "The remaining notes are on the crystal's structure and ground state.", "Without spin–orbit coupling, a narrow gap in r²SCAN of a compound of Sb, Te, Hg or Tl can be too wide as well as too narrow."]}, "run_times": {"this_property": ["r²SCAN single point with electric field gradients (3 atoms, 9×9×9 k-mesh, 800 eV cutoff): 14 s on 4 vCPUs (Intel Xeon).", "r²SCAN single point (3 atoms, 9×9×9 k-mesh): 5 s on 4 vCPUs (Intel Xeon).", "Together these used 76 vCPU-seconds."]}}